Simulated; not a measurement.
{"material": "amorphous Al₈₀Ca₂₀ oxynitride with 41% N", "family": "silicate glasses and oxynitrides", "design": {"base": "Al", "second": "Ca", "second_percent": 20, "third": null, "third_percent": 0, "fourth": null, "fourth_percent": 0, "nitrogen": 41}, "nominal_atomic_percent": {"Al": 37.01, "Ca": 9.25, "N": 22.03, "O": 31.71}, "method": "One cell of this glass, which learned potentials quenched from the melt and DFT then relaxed. One cell's values scatter about the glass's. Springs kept the hot anions from pairing. So fast a quench leaves more disorder than a real glass has, and the composition may really crystallise or unmix. VASP then calculated the cells in r²SCAN+rVV10 at one k-point, without spin. A learned potential proposes how the ions follow a strain or a field, and directions in which it slides are pinned. That can leave one cell's modulus a fifth too high. The moduli are Voigt's averages, an upper bound. Neighbours are counted within 1.32 times the cation's usual distance to its three nearest anions, and their means are over the cations. The mean bond length averages each kind of bond's median. The formation energy is from the elements' crystals and molecules, with no correction. The electrons' responses are plain r²SCAN's. The spectrum is of independent electrons on a finer mesh, with the empty bands raised by HSE06's shift. Tauc's line is fitted where α is 30,000 to 200,000 per cm, and no gap is given where it ends well below the cells' lowest transitions. The index is at 633 nm, from ε∞ in a finite field, with that spectrum's dispersion.", "check_against_measurements": {"summary": "Against measurements on dense films and bulk glasses of oxides and oxynitrides, this method's mean error, and its root-mean-square error in a change, were: density 1% low and 5% (45 cases); Young's modulus 18% low and 21% (29 cases); index 1% high and 3% (34 cases); dielectric constant κ 3% low and 37% (76 cases); Tauc gap 13% low and 23% (31 cases, and 1 with no value). Over amorphous materials of all sorts, they were 1% high and 2% for 50 bond lengths, and 1% high and 13% for 53 coordination numbers. No formation energy or thermal conductivity was compared.", "properties": {"density": {"bar": "met", "least_change_taken_as_resolved": "12%"}, "Young's modulus": {"bar": "missed, with an error in a change of 21% (23% among films), against a bar of 11% and 64% for predicting no change", "least_change_taken_as_resolved": "26%"}, "refractive index": {"bar": "missed, with an error in a change of 4.1% among films, against a bar of 3.5% and 19% for predicting no change", "least_change_taken_as_resolved": "7%"}, "dielectric constant κ": {"bar": "missed, with an error in a change of 37% (45% among films), against a bar of 15% and 90% for predicting no change", "least_change_taken_as_resolved": "45%"}, "Tauc gap": {"bar": "missed, with an error in a change of 23%, against a bar of 9% and 39% for predicting no change", "least_change_taken_as_resolved": "26%"}, "mean bond length": {"bar": "missed, with an error in a change of 2.7% among films, against a bar of 2% and 22% for predicting no change", "least_change_taken_as_resolved": "4%"}, "mean coordination number": {"bar": "missed, with an error in a change of 13% (15% among films), against a bar of 10% and 69% for predicting no change", "least_change_taken_as_resolved": "17%"}}}, "atoms_in_the_cell": {"Al": 35, "Ca": 9, "N": 21, "O": 30}, "density_g_per_cm3": 3.023, "youngs_modulus_gpa": 155.579, "mean_coordination": 4.523, "mean_bond_length_angstrom": 2.001, "formation_energy_ev_per_atom": -2.42, "static_dielectric_constant": 10.825, "refractive_index": 1.869, "tauc_gap_ev": 4.417, "bulk_modulus_gpa": 115.509, "shear_modulus_gpa": 60.987, "electronic_dielectric_constant": 3.396, "hse06_gap_between_levels_at_gamma_ev": 3.742, "failures": [], "structure_from_the_learned_potential": {"cubic_cell_side_angstrom": 10.46, "positions_angstrom": {"Al": [[2.546, 4.642, 5.21], [3.57, 1.974, 4.49], [0.212, 9.083, 9.632], [1.062, 2.637, 2.975], [5.364, 9.592, 9.688], [6.95, 6.529, 6.332], [7.144, 8.46, 4.119], [6.268, 2.999, 2.558], [8.301, 0.41, 9.728], [1.835, 3.762, 0.313], [2.002, 5.644, 2.836], [0.593, 0.817, 0.843], [4.256, 4.161, 1.842], [0.532, 1.267, 5.572], [1.622, 5.232, 8.125], [1.285, 8.455, 2.049], [3.904, 7.661, 7.635], [5.168, 6.066, 4.045], [8.629, 3.091, 4.13], [7.71, 8.067, 0.701], [5.795, 1.079, 7.834], [9.145, 3.187, 1.004], [10.14, 4.058, 5.988], [8.282, 2.351, 7.053], [3.493, 7.898, 4.459], [2.892, 2.604, 7.478], [1.337, 10.183, 3.871], [6.965, 4.869, 0.668], [6.425, 6.815, 8.993], [5.737, 3.443, 5.704], [5.491, 1.284, 0.691], [8.898, 5.001, 8.721], [5.062, 9.526, 5.683], [6.251, 0.945, 4.062], [2.728, 9.7, 10.241]], "Ca": [[0.192, 2.163, 8.827], [8.781, 6.227, 3.166], [0.038, 6.393, 0.392], [1.898, 9.969, 7.345], [3.775, 6.785, 0.06], [8.691, 9.728, 6.421], [8.709, 0.061, 2.353], [5.097, 3.59, 9.024], [10.453, 7.295, 6.231]], "N": [[1.801, 1.51, 4.184], [5.368, 7.973, 4.426], [3.745, 3.344, 5.88], [9.481, 2.274, 5.581], [6.804, 2.714, 4.302], [1.173, 5.046, 6.343], [8.95, 9.163, 10.331], [0.501, 10.088, 2.245], [6.505, 2.665, 7.194], [9.347, 1.492, 0.364], [1.757, 8.163, 0.316], [8.133, 7.506, 5.354], [5.443, 3.161, 0.819], [4.652, 0.548, 4.775], [1.28, 0.19, 9.694], [6.412, 0.665, 9.628], [2.784, 5.038, 1.279], [2.26, 3.665, 8.95], [6.131, 8.09, 10.225], [3.274, 6.089, 4.204], [0.414, 9.883, 5.429]], "O": [[9.118, 4.715, 4.71], [6.007, 9.922, 7.11], [4.224, 10.417, 0.484], [8.147, 6.323, 0.794], [5.559, 7.112, 7.44], [6.411, 1.11, 2.238], [3.464, 8.574, 6.168], [0.019, 5.778, 8.768], [1.665, 2.242, 1.32], [4.298, 2.992, 3.172], [5.754, 5.483, 9.911], [8.766, 0.941, 8.039], [1.51, 4.186, 3.714], [9.292, 3.754, 7.575], [4.108, 1.525, 8.14], [8.158, 4.045, 10.005], [0.131, 4.194, 0.672], [9.738, 2.551, 2.809], [0.657, 6.823, 2.625], [2.442, 8.796, 3.425], [7.796, 3.93, 2.051], [7.746, 6.123, 7.968], [1.459, 1.699, 7.011], [7.445, 10.183, 4.46], [3.804, 8.983, 8.868], [6.029, 5.253, 5.416], [2.942, 6.417, 8.308], [0.223, 8.588, 7.961], [7.777, 8.328, 2.482], [5.561, 5.325, 2.47]]}}, "structure_relaxed_by_dft": {"cubic_cell_side_angstrom": 10.453, "positions_angstrom": {"Al": [[2.548, 4.644, 5.205], [3.568, 1.979, 4.489], [0.206, 9.07, 9.622], [1.057, 2.637, 2.971], [5.357, 9.586, 9.674], [6.955, 6.521, 6.338], [7.147, 8.456, 4.124], [6.258, 2.983, 2.565], [8.295, 0.409, 9.72], [1.822, 3.766, 0.315], [1.998, 5.642, 2.827], [0.59, 0.816, 0.838], [4.259, 4.167, 1.841], [0.534, 1.263, 5.561], [1.612, 5.23, 8.121], [1.286, 8.446, 2.041], [3.904, 7.656, 7.629], [5.177, 6.074, 4.037], [8.62, 3.091, 4.118], [7.692, 8.064, 0.706], [5.797, 1.08, 7.828], [9.131, 3.188, 1.004], [10.13, 4.055, 5.986], [8.289, 2.345, 7.041], [3.493, 7.896, 4.455], [2.896, 2.603, 7.473], [1.347, 10.178, 3.859], [6.943, 4.868, 0.69], [6.422, 6.8, 8.991], [5.737, 3.444, 5.704], [5.487, 1.281, 0.689], [8.889, 4.985, 8.726], [5.061, 9.519, 5.684], [6.249, 0.938, 4.065], [2.726, 9.699, 10.234]], "Ca": [[0.198, 2.157, 8.818], [8.776, 6.223, 3.167], [0.015, 6.404, 0.395], [1.895, 9.956, 7.345], [3.774, 6.79, 0.06], [8.701, 9.708, 6.442], [8.709, 0.055, 2.352], [5.109, 3.577, 9.024], [0.023, 7.313, 6.184]], "N": [[1.803, 1.507, 4.178], [5.366, 7.976, 4.423], [3.745, 3.348, 5.886], [9.479, 2.272, 5.569], [6.803, 2.703, 4.307], [1.172, 5.043, 6.337], [8.938, 9.155, 10.328], [0.505, 10.079, 2.235], [6.509, 2.665, 7.19], [9.344, 1.492, 0.356], [1.748, 8.158, 0.301], [8.136, 7.5, 5.351], [5.442, 3.156, 0.825], [4.648, 0.557, 4.79], [1.273, 0.19, 9.681], [6.411, 0.668, 9.623], [2.784, 5.04, 1.269], [2.249, 3.659, 8.945], [6.119, 8.083, 10.217], [3.278, 6.086, 4.189], [0.42, 9.87, 5.418]], "O": [[9.109, 4.713, 4.706], [6.006, 9.911, 7.114], [4.221, 10.413, 0.481], [8.129, 6.321, 0.797], [5.555, 7.098, 7.439], [6.405, 1.103, 2.241], [3.463, 8.563, 6.161], [0.019, 5.762, 8.779], [1.655, 2.244, 1.313], [4.309, 3.011, 3.184], [5.737, 5.478, 9.914], [8.766, 0.935, 8.03], [1.515, 4.184, 3.706], [9.291, 3.747, 7.574], [4.108, 1.521, 8.138], [8.141, 4.042, 10.012], [0.121, 4.206, 0.683], [9.732, 2.554, 2.802], [0.651, 6.82, 2.627], [2.443, 8.786, 3.413], [7.785, 3.918, 2.061], [7.735, 6.099, 7.97], [1.464, 1.693, 7.003], [7.445, 10.175, 4.467], [3.795, 8.972, 8.866], [6.027, 5.254, 5.408], [2.924, 6.419, 8.296], [0.196, 8.587, 7.945], [7.769, 8.329, 2.483], [5.566, 5.341, 2.449]]}}, "run_times": ["melt and quench on the learned potential PET-MAD-S 1.6, 5 runs (95 to 102 atoms): 3,062 to 7,076 s each on 4 vCPUs (AMD EPYC, Intel Xeon).", "r²SCAN+rVV10 relaxation in VASP, 6 runs (95 to 102 atoms): 179 to 1,057 s each on 16 vCPUs (AMD EPYC, Intel Xeon).", "r²SCAN response to a field in VASP, 4 runs (95 to 102 atoms): 567 to 929 s each on 16 vCPUs (AMD EPYC, Intel Xeon).", "r²SCAN+rVV10 force constants in VASP, 4 runs (95 to 102 atoms): 423 to 552 s each on 16 vCPUs (AMD EPYC, Intel Xeon).", "r²SCAN+rVV10 elastic constants in VASP, 6 runs (95 to 102 atoms): 570 to 1,006 s each on 16 vCPUs (AMD EPYC, Intel Xeon).", "HSE06 levels in VASP, 4 runs (95 to 102 atoms): 80 to 241 s each on 16 vCPUs (AMD EPYC, Intel Xeon).", "r²SCAN optical spectrum in VASP, 4 runs (95 to 102 atoms): 346 to 671 s each on 16 vCPUs (AMD EPYC, Intel Xeon).", "melt and quench on the learned potential PET-MAD-S 1.6 (with VASP's single points, to correct its pressure) (102 atoms): 5,071 s on 4 vCPUs (AMD EPYC)."]}